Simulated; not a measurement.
{"formula": "Sr8Zn2Ga", "space_group": "C2/m", "property": "magnetic ground state among collinear orders", "method": {"name": "r²SCAN", "program": "dft", "known_error": "On metals with no moment on V to Ni or in an f shell in our tests, it told rightly whether a magnet has a net moment or is an antiferromagnet in 4 of 7, gave moments to 7 of 18 that have no magnetic order, and made weak magnets' moments several times too large. Its competing phases and elements may have used any of our builds. Put on one zero, their energies agreed within 0.13 meV per atom in nine of ten, but about one magnetic run in fifty ended in another state."}, "notes": ["The moments are spins alone, and a site's is that within a sphere whose radius is about 0.4 of its atom's shortest bond.", "A label such as Sr1 counts that element's sites, in the structure's order.", "r²SCAN can give a metal moments that are too large, or that the real one lacks, and can choose the wrong order."], "caution": "Some of these results are doubtful; see the notes after them.", "values": {"magnetic_order": "ferromagnetic", "kind_of_order_is_decided_in_this_method": true, "net_moment_μB_per_formula_unit": 0.95, "magnetisation_T": 0.025, "site_moments_μB": {"Sr1": -0.04, "Sr2": 0.04, "Zn": 0.2, "Ga": 0.26}, "spin_polarisation_at_fermi_level_percent": -79, "list_of_orders": [{"order": "parallel spins", "energy_meV_per_magnetic_atom": 0}, {"order": "spins opposed in all of the Zn–Zn pairs at 5.28 Å and all at 5.62 Å (0.1 μB on Zn and 0.2 μB on Ga)", "energy_meV_per_magnetic_atom": 25}, {"order": "spins opposed in all of the Zn–Zn pairs at 5.28 Å and none at 5.62 Å (0.1 μB on Zn)", "energy_meV_per_magnetic_atom": 25}, {"order": "another order (0.1 μB on Zn)", "energy_meV_per_magnetic_atom": 33}]}, "structure": {"cell": {"a": 20.482, "b": 5.702, "c": 7.814, "beta": 106.42}, "sites": [["Sr", "4i", 0.0909, 0, 0.4353], ["Sr", "4i", 0.1661, 0, 0.9698], ["Sr", "4i", 0.292, 0, 0.6742], ["Sr", "4i", 0.4647, 0, 0.1977], ["Zn", "4i", 0.3137, 0, 0.2821], ["Ga", "2a", 0, 0, 0]], "relaxed_in": "r²SCAN", "starting_structure": "a calculated one from the Alexandria database"}, "ground_state": {"method": "r²SCAN", "program": "dft", "energy_above_hull_meV_per_atom": 50}, "notes_on_the_results": {"notes": ["By their coarse meshes of k-points, the list's energies can be several meV off.", "The polarisation is averaged over about 0.1 eV, and is negative since it favours the minority spin.", "This is the lowest state found from 11 collinear starts. The list's distances and energies, per Zn, are from rougher runs with fewer k-points, on the structure relaxed from parallel spins. With the two compared states relaxed and with the full k-points, the best other state lies 22 meV per Zn higher. The list leaves out the state without moments, which lies at +53."]}}